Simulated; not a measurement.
{"series": "Permittivity and gap: rutile TiO₂ with 1 Sn for Ti in 8 formula units, as a (101) film clamped to the lattice of an electrode", "what_changes": "the electrode", "about": "These values are gathered from the members' own records, and the series may have further members that aren't given here. A pair of members is compared in the methods that have both. The methods disagree on it if two put it in opposite orders, each by more than any stated margin, and it's otherwise too close to tell if one is within that margin. Signs are counted likewise. A percentage is null where the mean size is within the margin. Agreement between methods doesn't show that they're right.", "quantities": [{"quantity": "1000 over the static permittivity normal to the film", "methods_and_checks": ["DFT in VASP at 0 K, in small ordered cells, from structures that the learned potential PET-MAD proposed. Each functional has its own relaxations. A ferroelectric cell's permittivity is that of one frozen domain. So a dopant or strain that makes it more polar can lower it here, and yet raise it at room temperature, by bringing the Curie point nearer. No such permittivity has a check against measurements. Of the checks against measurements that bear on such cells, r²SCAN+rVV10 passed 1 and missed 4, as the members' records say. It missed the check of changes with doping and alloying. A doped cell is one arrangement in one shape of cell, either of which can decide the sign of a change. Undoped rutile TiO₂ is much too soft here. Its permittivity in r²SCAN+rVV10 is about 270 along a and 440 along c, against a measured 90 and 167 at room temperature, and 115 and 251 at 4 K (Samara and Peercy). So it probably turns polar too readily with strain or dopants. In PBEsol even the stress-free crystal distorts, by its vibration at (½, ½, ¼), which the real one doesn't."], "members": [{"member": "IrO₂", "note": "Its own record lists a doubt.", "PBEsol": 4.0, "LDA": 4.0}, {"member": "MoO₂", "note": "By formal charges, its ions' shifts give a polarisation in µC/cm² of 6.2 in r²SCAN+rVV10, 6.6 in PBEsol and 4.5 in the LDA. Its own record lists a doubt.", "PBEsol": 7.9, "LDA": 8.2}, {"member": "RuO₂", "note": "By formal charges, its ions' shifts give a polarisation in µC/cm² of 0 in r²SCAN+rVV10, 6.7 in PBEsol and 0 in the LDA. Its own record lists a doubt.", "PBEsol": 3.3, "LDA": 3.9}, {"member": "SnO₂", "note": "By formal charges, its ions' shifts give a polarisation in µC/cm² of 6.5 in r²SCAN+rVV10, 7.4 in PBEsol and 5.5 in the LDA. Its own record lists a doubt.", "PBEsol": 9.6, "LDA": 9.4}], "agreement": {"margin": 0.3, "all methods": {"on_each_member's_sign": {"agree": 4, "disagree": 0}, "on_each_pair's_order": {"agree": 4, "disagree": 1, "too_close_to_tell": 1}}}}, {"quantity": "1000 over the mean static permittivity"}, {"quantity": "the permittivity between fields of ±1 MV/cm normal to the film", "methods_and_checks": ["DFT in VASP at 0 K, in small ordered cells, from structures that the learned potential PET-MAD proposed. Each functional has its own relaxations. Of the checks against measurements that bear on such cells, r²SCAN+rVV10 passed none and missed 1, as the members' records say. A doped cell is one arrangement in one shape of cell, either of which can decide the sign of a change."], "members": [{"member": "IrO₂", "note": "Its own record lists a doubt.", "PBEsol": 251.0, "LDA": 175.0}, {"member": "MoO₂", "note": "Its own record lists a doubt.", "PBEsol": 125.0, "LDA": 132.0}, {"member": "RuO₂", "note": "The field switches it in PBEsol. Its own record lists a doubt.", "PBEsol": 252.0, "LDA": 176.0}, {"member": "SnO₂", "note": "Its own record lists a doubt.", "PBEsol": 104.0, "LDA": 106.0}], "agreement": {"margin": 5.3, "all methods": {"on_each_member's_sign": {"agree": 4, "disagree": 0}, "on_each_pair's_order": {"agree": 5, "disagree": 0, "too_close_to_tell": 1}}}}, {"quantity": "the gap, in eV", "methods_and_checks": ["DFT in VASP at 0 K, in small ordered cells, from structures that the learned potential PET-MAD proposed. Each functional has its own relaxations, but for the hybrids and any G₀W₀, which are on the r²SCAN+rVV10 structures. Of the checks against measurements that bear on such cells, HSE06 passed 1 and missed none, as the members' records say. A doped cell is one arrangement in one shape of cell, either of which can decide the sign of a change."], "members": [{"member": "IrO₂", "note": "Its own record lists a doubt.", "PBEsol": 1.98, "LDA": 1.95, "HSE06": 3.59, "dielectric-dependent hybrid": 3.25}, {"member": "MoO₂", "note": "Its own record lists a doubt.", "PBEsol": 2.13, "LDA": 2.06, "HSE06": 3.73, "dielectric-dependent hybrid": 3.51}, {"member": "RuO₂", "note": "Its own record lists a doubt.", "PBEsol": 1.98, "LDA": 1.96, "HSE06": 3.6, "dielectric-dependent hybrid": 3.25}, {"member": "SnO₂", "note": "Its own record lists a doubt.", "PBEsol": 2.17, "LDA": 2.06, "HSE06": 3.7, "dielectric-dependent hybrid": 3.5}], "agreement": {"margin": 0.02, "all methods": {"on_each_member's_sign": {"agree": 4, "disagree": 0}, "on_each_pair's_order": {"agree": 4, "disagree": 1, "too_close_to_tell": 1}}}}]}